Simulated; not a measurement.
{"formula": "Cs2Pd3S4", "space_group": "Fmmm", "property": "orbital make-up of the electronic states", "method": {"name": "r²SCAN+rVV10, with Löwdin's projections of the states", "program": "our DFT code", "known_error": "In our tests on 61 crystals, our DFT code and VASP agreed within 0.05 eV on a centre and 1 point on a share nine times in ten, but another choice of orbitals often changes a share by 10 to 60% of itself, and typically moves a centre by 0.1 eV, or by 0.3 for an early metal's d and 0.7 for a metal's p."}, "notes": ["Our DFT code projects the states on free atoms' orbitals, made orthogonal by Löwdin's method, and our own script averages over energy, so counts and shares are approximate.", "A shell's centre is the mean energy of the middle 80% of its filled states, over all its element's atoms, and its marks are the means around their 10% and 90% points. Its count includes its share of the bonds, so a formally empty shell has one too.", "Energies are from the valence-band top, and states are counted down to −12 eV, or −17 for Cs 5p and S 3p. A shell may have gaps between its marks, so its centre is a mean and needn't be a level. Weight in a distant band can pull a mark far out, and the centre too.", "The shares of the highest filled and the lowest empty state are means over any states that are degenerate with them. Those within 0.3 eV can differ, since a flatter band nearby can outweigh that state.", "The rest of the states lies in shells that aren't named, such as most elements' outer s, or in no orbital, as between the atoms. Most metals' empty p shells aren't projected on, so their neighbours' counts and shares take in part of that weight.", "The empty d shell of Cs isn't projected on, so the other atoms' shares take in part of that weight.", "These states are calculated without spin–orbit coupling, which would split Cs 5p.", "The remaining notes are on the crystal's structure and ground state.", "The gap in r²SCAN+rVV10 is typically 20 to 30% too narrow, by our tests."], "structure": {"cell": {"a": 6.281, "b": 10.658, "c": 13.931}, "sites": [["Cs", "8i", 0, 0, 0.3388], ["Pd", "4a", 0, 0, 0], ["Pd", "8e", 0.25, 0.25, 0], ["S", "16m", 0, 0.1681, 0.1096]], "relaxed_in": "r²SCAN+rVV10", "starting_structure": "a measured one from the Crystallography Open Database"}, "values": {"filled_shells": {"Cs 5p": {"electrons_per_atom": 6.0, "centre_eV": -8.43, "lower_mark_eV": -8.8, "upper_mark_eV": -7.9}, "Pd 4d": {"electrons_per_atom": 8.9, "centre_eV": -2.5, "lower_mark_eV": -4.8, "upper_mark_eV": -0.6}, "S 3p": {"electrons_per_atom": 4.7, "centre_eV": -2.92, "lower_mark_eV": -5.1, "upper_mark_eV": -0.5}}, "shares_within_0.3_eV_of_the_valence_band_top_percent": {"Pd 4d": 52, "S 3p": 43, "the rest": 6}, "shares_within_0.3_eV_of_the_conduction_band_bottom_percent": {"S 3p": 55, "Pd 4d": 34, "the rest": 12}, "shares_of_the_highest_filled_state_percent": {"S 3p": 57, "Pd 4d": 41, "the rest": 2}, "shares_of_the_lowest_empty_state_percent": {"S 3p": 47, "Pd 4d": 34, "the rest": 20}}, "ground_state": {"method": "r²SCAN+rVV10", "program": "our DFT code", "energy_above_hull_meV_per_atom": 0, "magnetic_order": "none"}, "notes_on_the_results": {"notes": ["The highest energy at which Cs 5p holds most of the states is −8.03 eV, and the next band begins 2.00 eV above that.", "The remaining notes are on the crystal's structure and ground state.", "The crystal's relaxation began in space group C2/m with 9 atoms in the primitive cell, and ended within 0.03 Å of the higher symmetry of space group Fmmm."]}, "run_times": {"this_property": ["Our DFT code, r²SCAN+rVV10 single point with density of states (9 atoms, 5×5×5 k-mesh, 11×11×11 k-mesh for the density of states): 28 s on 16 vCPUs (AMD EPYC)."]}}